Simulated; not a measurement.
{"conductor": "Al (fcc)", "boundary": "Σ3 (55-1)/(117)[1-10] asymmetric tilt boundary", "disorientation_deg": 60.0, "series": ["The resistance of grain boundaries in Al (fcc): the misorientation of the (111) twin, on other planes through [1-10]", "The resistance of the Σ3 (55-1)/(117)[1-10] asymmetric tilt boundary in cubic conductors"], "method": "Landauer transmission at zero bias between two semi-infinite perfect crystals, from plane-wave PAW DFT in our DFT code, in r²SCAN, PBEsol and LAK (the meta-GGA of Lebeda, Aschebrock and Kümmel), all on one structure. The junction's potential comes from a slab of 90 atoms, with about 15 Å or more of each crystal, k-points that span 38 Å or more, a Gaussian smearing of 0.1 eV and no search for lower electronic states. Each crystal's potential comes from a bulk run of its own. The plane waves fade out smoothly around 300 eV in r²SCAN, 300 eV in PBEsol and 570 eV in LAK. The conductance per area, G, is averaged over the electrons' energies at 300 K, with the atoms at rest, and is summed over 782 inequivalent k-points in r²SCAN, which the program refined. With G₁ and G₂ the perfect crystals' ballistic conductances, the specific resistance is 1/G − (1/G₁ + 1/G₂)/2, a formula that takes the arriving electrons' directions to be randomised. 1 fΩ m² is 10⁻¹⁵ Ω m². In r²SCAN, PBEsol and LAK we left out the program's second self-consistent run, at 300 K and on refined k-points.", "structure_found_by": "The clean boundary is flat, ordered and at 0 K. 1,611 trials on interatomic potentials, ranked by the learned potential PET-MAD, proposed its forms. r²SCAN relaxed the best in a periodic bicrystal, whose boundaries are about 15 Å apart, and this is the lowest that ended soundly, or the simplest that ties with it. It was then set between two perfect crystals at r²SCAN's lattice, which were held at the offset of that bicrystal's grains, and r²SCAN relaxed the 20 Å between them again, in a slab with about 7 Å or more of each.", "tests": "On 15 ordered grain boundaries in 11 conductors, 25 Å of each crystal in the slab changed the resistance by at most 0.5%. Relaxing a region about 10 Å thicker around each of those boundaries changed its resistance by at most 2%. As a second code, SIESTA with TBtrans repeated 200 of our smaller ordered boundaries in PBEsol, on the same structures and by the same formula. Of those, 95 had a guest, and 183 were drawn at random. It gave no result on 2 more. Our DFT code's whole resistance differed from SIESTA's by a median 1.3%, and by at most 20%.", "lab_check": "This method missed its lab check. As a share of what measured polycrystals show for each boundary crossed, which is itself uncertain by up to twofold, the median resistance of clean coincidence boundaries was about 90% in Al, 20% in Cu and 20% in Ni. Against less certain measurements it was about 50% in Au and 80% in Mo. Aluminium's coherent twin resisted 9 times as much as in its one measurement, in each of two programs. Earlier studies by this method missed too, as real boundaries in bulk metals resisted more than the calculated ones.", "results": {"r²SCAN": {"specific_resistance_fOhm_m2": 0.243, "conductance_per_fOhm_m2": 1.052, "perfect_crystal's_ballistic_conductance_per_fOhm_m2": {"lower grain": 1.38, "upper grain": 1.44}, "percent_of_channels_reflected": {"lower grain": 23.9, "upper grain": 27.1}, "percent_that_must_reflect_for_want_of_a_channel_at_the_same_wavevector_of_this_cell": {"lower grain": 8.0, "upper grain": 12.0}, "program's_estimate_of_the_k_sum's_error_in_the_conductance_percent": 0.4}, "PBEsol": {"specific_resistance_fOhm_m2": 0.222, "conductance_per_fOhm_m2": 1.12, "perfect_crystal's_ballistic_conductance_per_fOhm_m2": {"lower grain": 1.46, "upper grain": 1.52}, "percent_of_channels_reflected": {"lower grain": 23.2, "upper grain": 26.6}, "percent_that_must_reflect_for_want_of_a_channel_at_the_same_wavevector_of_this_cell": {"lower grain": 7.0, "upper grain": 11.0}, "program's_estimate_of_the_k_sum's_error_in_the_conductance_percent": 0.4}, "LAK": {"specific_resistance_fOhm_m2": 0.247, "conductance_per_fOhm_m2": 1.032, "perfect_crystal's_ballistic_conductance_per_fOhm_m2": {"lower grain": 1.36, "upper grain": 1.42}, "percent_of_channels_reflected": {"lower grain": 23.9, "upper grain": 27.1}, "percent_that_must_reflect_for_want_of_a_channel_at_the_same_wavevector_of_this_cell": {"lower grain": 8.0, "upper grain": 12.0}, "program's_estimate_of_the_k_sum's_error_in_the_conductance_percent": 0.4}}, "range_across_methods_as_percent_of_their_mean": 10.4, "resistivity_that_one_such_boundary_across_a_line_every_10_nm_would_add_uOhm_cm": {"r²SCAN": 2.43, "PBEsol": 2.22, "LAK": 2.47}, "copper_calculated_likewise": {"boundary": "Σ3 (55-1)/(117)[1-10] asymmetric tilt boundary", "specific_resistance_fOhm_m2": {"r²SCAN": 0.105, "PBEsol": 0.105, "LAK": 0.108}, "this_boundary's_over_that": {"r²SCAN": 2.3, "PBEsol": 2.1, "LAK": 2.3}}, "the_boundary": {"about": "In r²SCAN, for the clean boundary in the periodic bicrystal. A bond joins atoms within 3.41 Å. An atom is disturbed if its neighbours lie, as a root mean square, over a tenth of the shortest bond from their places in either grain.", "lattice_constants_A": [3.995, 3.995, 3.995], "energy_J_m2": 0.411, "excess_volume_A3_per_A2": 0.24, "repeat's_area_A2": 28.5, "the_boundary's_plane_is": "no mirror or glide plane", "disturbed_atoms_per_nm2": 28.1, "net_bonds_missing_per_nm2": 3.5, "shortest_distances_A": {"bicrystal": {"Al–Al": 2.73}, "bulk": {"Al–Al": 2.82}}}, "its_electrons": {"method": "r²SCAN", "percent_reflected_at_0.15_eV_below_the_Fermi_level_at_it_and_0.15_eV_above": [23, 26, 26]}, "structure": {"repeat_in_the_plane_A": [[2.8246, 0.0, 0.0], [1.4123, 10.086, 0.0]], "lower_crystal": {"fills_the_heights_below_A": 5.227, "vectors_A": [[-2.8246, 0.0, 0.0], [-1.4123, -10.086, 0.0], [0.0, 3.9553, 0.5594]], "atoms_A": [["Al", 3.531, 5.043, 8.304]]}, "atoms_between_A": [["Al", 3.531, 5.444, 5.536], ["Al", 3.531, 9.393, 6.09], ["Al", 2.118, 3.263, 6.636], ["Al", 2.118, 7.221, 7.218], ["Al", 0.706, 1.094, 7.759], ["Al", 0.706, 5.044, 8.334], ["Al", 3.531, 8.986, 8.902], ["Al", 2.118, 2.899, 9.452], ["Al", 2.118, 6.806, 10.032], ["Al", 0.706, 0.671, 10.528], ["Al", 0.706, 4.735, 11.204], ["Al", 3.531, 8.496, 11.731], ["Al", 2.118, 2.476, 12.175], ["Al", 0.706, 0.229, 13.229], ["Al", 2.118, 6.587, 13.25], ["Al", 0.706, 4.194, 13.888], ["Al", 2.118, 1.892, 14.865], ["Al", 3.531, 8.844, 15.079], ["Al", 3.531, 6.187, 15.768], ["Al", 0.706, 3.521, 16.535], ["Al", 0.706, 0.627, 16.896], ["Al", 2.118, 7.992, 17.434], ["Al", 2.118, 5.29, 18.1], ["Al", 2.118, 2.438, 18.648], ["Al", 3.531, 9.775, 19.155], ["Al", 3.531, 7.049, 19.734], ["Al", 0.706, 4.254, 20.309], ["Al", 0.706, 1.473, 20.87], ["Al", 2.118, 8.809, 21.415], ["Al", 2.118, 6.039, 21.977], ["Al", 2.118, 3.268, 22.538], ["Al", 2.118, 0.496, 23.1], ["Al", 3.531, 7.817, 23.647], ["Al", 0.706, 5.051, 24.212], ["Al", 0.706, 2.283, 24.765], ["Al", 2.118, 9.601, 25.324]], "upper_crystal": {"fills_the_heights_above_A": 25.604, "vectors_A": [[2.8246, 0.0, 0.0], [-1.4123, 10.086, 0.0], [0.0, -2.7687, 0.5594]], "atoms_A": [["Al", 2.118, 3.269, 22.527]]}}, "run_times": ["r²SCAN relaxation between two leads, in our DFT code (62 atoms): 12 s on 32 vCPUs (AMD EPYC).", "r²SCAN transmission in our DFT code (90 atoms): 52 s on one H100.", "PBEsol transmission in our DFT code (90 atoms): 429 s on 32 vCPUs (Intel Xeon).", "LAK transmission in our DFT code (90 atoms): 60 s on one H100."]}